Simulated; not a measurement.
{"formula": "ZrO2", "space_group": "Pca2_1", "property": "point defect", "of": {"defect": "interstitial Zr"}, "method": {"name": "r²SCAN supercell at one k-point, searched from several starting structures in PBEsol, relaxed in VASP, given its energies by single points in our DFT code, corrected for its size, and set against HSE06's band edges, with VASP's changes of energy in a larger supercell of 192 atoms", "program": "VASP 6.6.1 for the supercells' structures, with our DFT code for their energies, our DFT code for the band edges and the permittivity, and pydefect 0.10.1 for the correction", "known_error": "This sort of defect wasn't checked systematically, but donors' levels deeper than 0.1 eV were 0.4 eV from measured ones on average, and anion vacancies' 0.6 eV; formation energies were 0.5 eV off for Schottky and Frenkel pairs, nearly all in halides, and a like calculation of neutral oxygen vacancies was 0.8 eV off; those tests had no larger supercell. All those tests but the oxygen vacancies' had VASP's energies for the supercells, and not our DFT code's. The cells weren't relaxed again in our DFT code, which would usually change the energies only slightly. A capture's relaxation and emission peak are more sensitive to that."}, "notes": ["Charges from +4 to 0 were calculated, in a supercell of 96 atoms whose images lie 10.6 Å apart. There, at one mean-value k-point, away from Γ, VASP relaxed 26 defect structures with PBEsol, and then, with r²SCAN, the best at each charge that the defect held. A relaxation stops, often at its first step in the second functional, once it is predicted to gain under 4 meV more in the first or 8 meV in the second, and that gain is counted. One that runs out of steps may have up to 50 meV left. The size correction (after Kumagai and Oba) uses a static permittivity of 22 to 28 by axis.", "The remaining notes are on the crystal's structure and ground state.", "The gap in r²SCAN is typically 20 to 30% too narrow, by our tests."], "caution": "Some of these results are doubtful; see the notes after them.", "structure": {"cell": {"a": 5.287, "b": 5.073, "c": 5.098}, "sites": [["Zr", "4a", 0.0306, 0.2336, 0], ["O", "4a", 0.1342, 0.4323, 0.3582], ["O", "4a", 0.2294, 0.9637, 0.7512]], "relaxed_in": "r²SCAN", "starting_structure": "a calculated one from the Materials Project"}, "values": {"host_band_gap_eV": 5.5, "stable_charges": [4, 3, 1, 0], "further_charges_may_be_stable": true, "transition_levels": [{"charges": "+4/+3", "above_valence_band_eV": 3.36, "below_conduction_band_eV": 2.13}, {"charges": "+3/+1", "above_valence_band_eV": 3.55, "below_conduction_band_eV": 1.95}, {"charges": "+1/0", "above_valence_band_eV": 3.9, "below_conduction_band_eV": 1.6}], "formation_energy_with_fermi_level_at_valence_band_top_eV": {"+4": -9.47, "+3": -6.1, "+2": -2.54, "+1": 0.99, "0": 4.89}, "formation_energy_with_fermi_level_in_mid_gap_eV": 1.52, "growth_for_these_energies": {"favours_the_defect": "most", "chemical_potentials_from_elements_at_0_K_eV": {"Zr": -0.45}, "in_equilibrium_with": ["solid ZrO (structure by analogy)"]}, "opposite_growth": {"chemical_potentials_from_elements_at_0_K_eV": {"Zr": -8.98}, "in_equilibrium_with": ["O₂ gas at 1000 K and 1 bar"], "adds_to_formation_energy_eV": 8.53}, "unpaired_electrons": {"+4": 0, "+3": 1, "+1": 1, "0": 0}}, "ground_state": {"method": "r²SCAN", "program": "our DFT code", "energy_above_hull_meV_per_atom": 17, "magnetic_order": "none"}, "notes_on_the_results": {"notes": ["Aligned by the mean electrostatic potential, HSE06's valence-band top lies 0.73 eV below r²SCAN's, and its conduction-band bottom 0.38 eV above r²SCAN's, whose gap is 4.39 eV with the supercell's settings. Unless it is said below, a deep level stays put while those edges move, so its depth changes by that edge's shift.", "The formation energies and levels are from single points in our DFT code with r²SCAN, at the same k-point, on the structures that VASP relaxed: the perfect cell's and the defect's at charges of +4, +3, +2, +1 and 0. The elements' energies are our DFT code's too, as the chemical potentials are. The structures, the spins, the orbitals that decide which states count, the changes in the larger supercell and the relaxation that follows a capture are VASP's. So are r²SCAN's own gap and band edges above, and the energy by which the perfect crystal traps a carrier, which therefore compares only roughly with the energies here.", "With r²SCAN, VASP also relaxed the states that are stable or nearly so in a larger supercell, of 192 atoms whose images lie 14.4 Å apart, and corrected them likewise. That changed their energies by +0.51 eV at +4, −0.02 eV at +3, +0.03 eV at +2, −0.01 eV at +1 and +0.01 eV at 0. The results include those changes, while the structures, the relaxation that follows a capture and any other state's energy are the first cell's. Counting from the valence-band top, the first cell alone gave (+4/+1) at 3.66 eV; (+1/0) at 3.88 eV. A still larger cell might move the formation energy by up to as much again, either way.", "The level (+3/+1) takes more than one electron at once, but there the charge +2 lies 0.01 eV higher, so near that a negative U isn't shown.", "At a charge of +4, it has 6 O at 2.00 to 2.10 Å, and one Zr atom has moved 1.0 Å away from it. At a charge of +3, with one unpaired electron and 45% of the atoms' spin on one Zr, it has 7 O at 2.03 to 2.44 Å. At a charge of +1, with one unpaired electron and 61% of the atoms' spin on two Zr, it has 8 O at 2.12 to 2.51 Å, and one O atom has moved 0.7 Å away from it. At a charge of 0, it has 8 O at 2.16 to 2.55 Å, and one O atom has moved 0.8 Å away from it.", "At a charge of +2 it or the atoms near it can rearrange, but the best such structure that was found misses being stable by 0.01 eV where it comes nearest: it has 8 O at 2.10 to 2.37 Å, and one O atom has moved 0.7 Å away from it.", "From its element at 0 K, whatever else that would form, it costs 0.45 eV less.", "No figures are given for its capture of a hole at a charge of +3, since the larger supercell changed the energies of the two charges very unequally, but the atoms' relaxation between them was calculated only in the smaller one.", "Where Zr has a partly filled d or f shell, its levels are less sure, since r²SCAN misplaces such a shell. No run was made at a negative charge, since the search stops where PBEsol shows no level of the defect's own for more electrons, so such a state isn't ruled out.", "O₂ is taken as no richer than at 1000 K and 1 bar, and all else is at 0 K. With the Fermi level less than 2.37 eV above the valence-band top its energy is below zero, so it would form until it had pushed the Fermi level back.", "The size correction reaches 1.8 eV in the first supercell, so the energy at a charge of +4 is less sure. Each charge's spin was chosen in PBEsol, at a k-point that splits degenerate levels, so a higher one may be the true one. Only its likeliest places were calculated, so a lower one may have been missed. Only the nearest neighbours are listed, so longer bonds may be left out. HSE06 often makes so wide a gap too narrow, by a few tenths of an eV or, in the widest, by over 2 eV, so levels may lie further from one edge or both than is given, and one just inside the true gap may be missed. The edges' error also passes into the formation energies of charged states, and of those with a shallow or localised carrier.", "The remaining notes are on the crystal's structure and ground state.", "The crystal lies 17 meV per atom above another structure of this formula, a measured one (COD 2300296) in space group P2_1/c."]}, "run_times": {"this_property": ["Our DFT code, r²SCAN single point, 7 runs: from 4 s (12 atoms, 72 k-points) to 71 s (97 atoms, 1 k-point, spin-polarised, charged cell) on 4 vCPUs, summing to 4.7 min.", "Our DFT code, HSE06 single point with band energies (12 atoms, 36 k-points, bands at 8 k-points): 55 s on 16 vCPUs (Intel Xeon).", "Our DFT code, r²SCAN single point with band energies (12 atoms, 128 k-points, bands at 4 k-points): 6 s on 4 vCPUs (AMD EPYC).", "Our DFT code, r²SCAN DFPT Γ-point phonons, permittivity and Born charges with their ground state (12 atoms, 72 k-points, further k-points of its own for the field's response): 13 s on 16 vCPUs (AMD EPYC).", "pydefect, finite-size charge corrections, 30 runs: 2 to 3 s each on 4 vCPUs (AMD EPYC), summing to 73 s.", "Its runs, timed or not, include those on the perfect crystal, and any on an element, but not those behind its hull of competing phases."]}}